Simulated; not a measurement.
{"subject": "a clean grain boundary", "material": "MgO (rock salt)", "boundary": "Σ33 (225)[1-10] symmetric tilt boundary", "method": "Plane-wave PAW DFT in our DFT code, at 0 K, without vibrations or spin–orbit coupling. The cell is a periodic bicrystal of 166 atoms, with two equivalent boundaries about 16 Å apart. r²SCAN relaxed its atoms (to 0.01 eV/Å, from a shaken start in place of the program's test for saddles) and its third vector, with the other two held at r²SCAN's bulk lattice. The boundary's energy is the bicrystal's excess over the perfect crystal, on the same k-points in the plane. The work of separation is the energy to part one boundary into two faces in 2 times its repeat, so it has no plastic work and no larger reconstruction. The faces are as the cut leaves them, and may keep part of the boundary. They may also be rough, or rebuild within that repeat as they relax. r²SCAN relaxed the faces on a coarser mesh, and their energy is on one as fine as the bicrystal's. Wherever its k-points in the plane aren't the bicrystal's, the work counts from a further single point of the bicrystal on them. The values in HSE06 and PBEsol are single points on r²SCAN's structures, scaled evenly to each method's own bulk volume. The bicrystal's mesh has 8 k-points (6 in HSE06), a Gaussian smearing of 0.01 eV is extrapolated to none, and the smooth cutoff's middle is 540 eV in r²SCAN, 510 eV in HSE06 and 510 eV in PBEsol. The search for lower electronic states was on for these energies.", "search": "Potentials only proposed the structures. 1,442 trials, many with annealing, varied the grains' slide and the boundary's number of atoms, in one coincidence cell alone, at the crystal's own composition. Most ran on the learned potential NEP89, and the learned potential PET-MAD ranked the best. The first two searches, which were independent, ended on the same energy. r²SCAN relaxed 3 candidates, and this is the lowest that ended soundly, or the simplest within 0.003 J/m² plus 0.7% of it. The cut is the weakest that the potential found in 806 trials, in the boundary's own repeat and a larger one. It tried flat and wavy cuts, and others from annealing which side each atom goes to, on a fitted count of broken bonds.", "lab_check": "Too few measurements could be compared to pass or fail our energies of oxides' boundaries. The mean error of r²SCAN was 0.83 J/m² for 2 loosely measured polycrystals, MgO and Al₂O₃ (45% of their size). Two or three ordered boundaries stood for each.", "our_tests": "These are of samples from all our crystals. Of 62 boundaries searched again, about three times as long and from other seeds, 4 fell by 3 to 5% in energy and no other by over 1%. In 30, grains 1.7 times as thick changed the energy by 1.3% on average (at most 6.5%), and the excess volume by 0.03 Å (10% of its mean). Relaxing 13 again, with no symmetry and the program's own tolerances and test for saddles, left 12 within 0.5%, while one grain of the other transformed. On six, VASP's r²SCAN was within 3% of our DFT code's in the work of separation, and in the energy within 4%, or 0.003 J/m² for a twin of 0.02.", "doubts": ["Its work of separation is an upper bound, as a larger repeat or a further search may find a weaker cut."], "geometry": {"relation": "The upper grain is the lower one turned by 180° about the boundary's normal.", "disorientation_deg": 59.0, "lower_grain's_directions": {"x": "[1-10]", "y": "[55-4]"}, "r²SCAN_lattice_constants_A": [4.204, 4.204, 4.204], "in_series": ["symmetric tilt about [1-10], at 59.0° (the tilt angle, which is 0° on (001))"]}, "boundary_energy_J_m2": {"r²SCAN": 2.585, "HSE06": 2.47, "PBEsol": 2.448}, "work_of_separation_J_m2": {"r²SCAN": 1.71, "HSE06": 1.53, "PBEsol": 1.58}, "agreement": "The methods agree on the sign of the boundary's energy, and span 5% of r²SCAN's value. The methods agree on the sign of the work of separation, and span 11% of r²SCAN's value.", "r²SCAN_plain_faces": {"about": "r²SCAN relaxed the perfect crystal's slab, 14 Å thick or more and in its smallest repeat, at the flat cut on this plane that the potential found weakest. Where the grains' planes differ, it's the mean of their two slabs. Those faces may be polar, and then lie far above the reconstructed ones that a real crystal would have. The work to those faces is the work of that cleaving less the boundary's energy.", "work_of_cleaving_the_perfect_crystal_J_m2": 6.86, "work_of_separation_to_those_faces_J_m2": 4.27}, "r²SCAN_form": {"about": "A bond joins unlike atoms within 2.63 Å, so any between like atoms go uncounted. An atom is disturbed if its nearest shells, of twelve or more atoms, lie, as a root mean square, over a tenth of the shortest bond from their places in either grain. A hole's radius is the distance from its middle to the nearest nucleus. Counts are for one boundary.", "excess_volume_A3_per_A2": 1.08, "repeat_in_coincidence_cells": 1, "repeat's_area_A2": 50.8, "the_boundary's_plane_is": "a glide plane", "disturbed_atoms_per_nm2": 55.2, "net_bonds_missing_per_nm2": 27.6, "bonds_cut_in_separation_per_nm2": 20.7, "shortest_distances_A": {"bicrystal": {"Mg–Mg": 2.71, "Mg–O": 1.82, "O–O": 2.75}, "bulk": {"Mg–Mg": 2.97, "Mg–O": 2.1, "O–O": 2.97}}, "roomiest_hole's_radius_A": {"bicrystal": 2.45, "bulk": 1.82}}, "r²SCAN_sites": {"about": "The 12 most disturbed of the boundary's unlike sites, and then the bulk's.", "columns": ["element", "height_over_the_boundary_A", "in_each_repeat", "bonds", "shortest_bond_A", "mean_bond_A", "voronoi_volume_A3", "bader_charge_e"], "rows": [["Mg", 0.98, 2, 4, 1.92, 2.02, 13.4, 1.72], ["O", 0.94, 2, 4, 1.92, 2.01, 13.6, -1.71], ["O", 0.91, 2, 4, 1.82, 1.94, 11.5, -1.71], ["Mg", 0.92, 2, 4, 1.82, 1.94, 11.5, 1.71], ["O", 1.57, 2, 5, 1.97, 2.03, 11.5, -1.74], ["Mg", 1.58, 2, 5, 1.99, 2.04, 11.2, 1.74], ["Mg", 2.3, 2, 5, 2.03, 2.04, 11.7, 1.73], ["O", 2.24, 2, 5, 2.02, 2.05, 11.9, -1.73], ["O", 1.85, 2, 5, 1.94, 2.03, 10.5, -1.73], ["Mg", 1.79, 2, 5, 1.97, 2.06, 11.0, 1.73], ["Mg", 2.68, 2, 6, 2.02, 2.15, 10.0, 1.75], ["O", 2.75, 2, 6, 2.03, 2.16, 10.1, -1.75], ["Mg", "bulk", null, 6, 2.1, 2.1, 9.3, 1.74], ["O", "bulk", null, 6, 2.1, 2.1, 9.3, -1.74]]}, "band_edges_eV": {"about": "The bicrystal's levels are of its sampled k-points alone, which can miss their extremes by tenths of an eV, and a level within about 0.05 eV of an edge can't be told from it. The grains' edges are the perfect crystal's, aligned by the potentials at the atoms in their middles, and where the grains differ, the edge nearer to midgap is taken, and their offset alone narrows the cell's gap. A level beyond its edge, or a gap wider than the crystal's, comes from that sampling or the thin grains, and means only that no level was found in the gap there.", "r²SCAN": {"gap": 3.42, "the_perfect_crystal's_gap": 5.69, "highest_filled_level_over_the_valence_edge": 0.55, "lowest_empty_level_over_the_conduction_edge": -1.68, "upper_grain's_edges_over_the_lower's": -0.04}, "HSE06": {"gap": 4.41, "the_perfect_crystal's_gap": 6.55, "highest_filled_level_over_the_valence_edge": 0.49, "lowest_empty_level_over_the_conduction_edge": -1.6, "upper_grain's_edges_over_the_lower's": -0.04}, "PBEsol": {"gap": 2.79, "the_perfect_crystal's_gap": 4.62, "highest_filled_level_over_the_valence_edge": 0.5, "lowest_empty_level_over_the_conduction_edge": -1.28, "upper_grain's_edges_over_the_lower's": -0.04}}, "r²SCAN_other_forms": [{"repeat_in_coincidence_cells": 1, "boundary_energy_J_m2": 2.62, "excess_volume_A3_per_A2": 0.99}, {"repeat_in_coincidence_cells": 1, "boundary_energy_J_m2": 2.689, "excess_volume_A3_per_A2": 1.14}], "r²SCAN_structure": {"about": "The relaxed bicrystal, in Cartesian Å. One boundary lies at z = 16.27, and the other at about 0.", "cell": [[2.973, 0.0, 0.0], [0.0, 17.076, 0.0], [-1.486, -4.942, 32.536]], "atoms": ["O 0.00 12.86 1.08", "Mg 1.49 4.43 1.09", "O 1.49 0.78 1.12", "Mg 0.00 9.45 1.15", "O 0.00 5.54 1.75", "Mg 1.49 13.99 1.76", "Mg 0.00 1.74 1.97", "O 1.49 10.35 2.03", "O 0.00 15.26 2.42", "Mg 1.49 6.75 2.49", "O 1.49 3.17 2.64", "Mg 0.00 11.72 2.69", "Mg 1.49 16.56 2.86", "O 0.00 8.06 2.94", "Mg 0.00 4.41 3.52", "O 1.49 12.94 3.55", "O 0.00 0.81 3.76", "Mg 1.49 9.37 3.79", "Mg 0.00 14.27 4.23", "O 1.49 5.72 4.24", "Mg 1.49 2.03 4.54", "O 0.00 10.60 4.57", "O 1.49 15.54 4.96", "Mg 0.00 7.00 4.98", "O 0.00 3.37 5.26", "Mg 1.49 11.92 5.29", "Mg 0.00 -0.27 5.61", "O 1.49 8.28 5.63", "Mg 1.49 4.65 6.05", "O 0.00 13.20 6.07", "O 1.49 1.04 6.36", "Mg 0.00 9.60 6.38", "O 0.00 5.95 6.77", "Mg 1.49 14.51 6.77", "Mg 0.00 2.31 7.11", "O 1.49 10.86 7.13", "Mg 1.49 7.24 7.51", "O 0.00 15.79 7.51", "O 1.49 3.62 7.83", "Mg 0.00 12.17 7.85", "O 0.00 8.54 8.22", "Mg 1.49 0.00 8.22", "Mg 0.00 4.90 8.60", "O 1.49 13.46 8.62", "O 0.00 1.29 8.93", "Mg 1.49 9.83 8.93", "O 1.49 6.21 9.32", "Mg 0.00 14.77 9.33", "Mg 1.49 2.57 9.68", "O 0.00 11.12 9.68", "Mg 0.00 7.48 10.07", "O 1.49 -1.04 10.09", "O 0.00 3.88 10.38", "Mg 1.49 12.43 10.39", "O 1.49 8.80 10.82", "Mg 0.00 0.27 10.84", "Mg 1.49 5.15 11.15", "O 0.00 13.71 11.19", "Mg 0.00 10.08 11.46", "O 1.49 1.54 11.49", "O 0.00 6.48 11.88", "Mg 1.49 15.04 11.91", "O 1.49 11.36 12.21", "Mg 0.00 2.81 12.22", "Mg 1.49 7.70 12.65", "O 0.00 -0.81 12.69", "O 1.49 4.13 12.90", "Mg 0.00 12.67 12.92", "O 0.00 9.02 13.50", "Mg 1.49 0.52 13.58", "Mg 0.00 5.36 13.76", "O 1.49 13.90 13.81", "Mg 1.49 10.32 13.96", "O 0.00 1.81 14.03", "O 1.49 6.72 14.42", "Mg 0.00 -1.74 14.48", "Mg 1.49 3.09 14.68", "O 0.00 11.53 14.70", "Mg 0.00 7.62 15.29", "O 1.49 -0.78 15.33", "Mg 1.49 12.64 15.35", "O 0.00 4.22 15.36", "O 1.49 12.75 17.17", "Mg 0.00 4.10 17.18", "O 0.00 7.75 17.21", "Mg 1.49 -0.91 17.25", "O 1.49 2.99 17.84", "Mg 0.00 11.62 17.85", "Mg 1.49 6.78 18.06", "O 0.00 -1.82 18.11", "O 1.49 10.34 18.51", "Mg 0.00 1.78 18.57", "O 0.00 5.36 18.73", "Mg 1.49 13.89 18.78", "Mg 0.00 9.05 18.95", "O 1.49 0.47 19.02", "Mg 1.49 4.12 19.62", "O 0.00 12.66 19.63", "O 1.49 7.72 19.85", "Mg 0.00 -0.85 19.88", "Mg 1.49 11.34 20.31", "O 0.00 2.81 20.33", "Mg 0.00 6.49 20.63", "O 1.49 -2.07 20.65", "O 0.00 10.06 21.04", "Mg 1.49 1.53 21.07", "O 1.49 5.16 21.36", "Mg 0.00 13.69 21.38", "Mg 1.49 8.80 21.68", "O 0.00 0.25 21.70", "Mg 0.00 3.87 22.15", "O 1.49 12.40 22.16", "O 0.00 7.48 22.46", "Mg 1.49 -1.07 22.47", "Mg 0.00 11.11 22.84", "O 1.49 2.58 22.85", "Mg 1.49 6.21 23.20", "O 0.00 -2.34 23.21", "O 1.49 9.81 23.59", "Mg 0.00 1.28 23.60", "O 0.00 4.91 23.94", "Mg 1.49 -3.64 23.95", "Mg 0.00 8.53 24.28", "O 1.49 -0.01 24.28", "O 0.00 12.14 24.70", "Mg 1.49 3.60 24.71", "Mg 0.00 -1.31 25.04", "O 1.49 7.23 25.04", "Mg 1.49 10.86 25.39", "O 0.00 2.33 25.40", "O 1.49 -2.61 25.77", "Mg 0.00 5.93 25.78", "O 0.00 9.55 26.13", "Mg 1.49 1.03 26.14", "Mg 0.00 -3.87 26.52", "O 1.49 4.66 26.53", "O 0.00 -0.27 26.83", "Mg 1.49 8.26 26.83", "O 1.49 11.88 27.28", "Mg 0.00 3.33 27.30", "Mg 1.49 -1.55 27.60", "O 0.00 6.97 27.62", "Mg 0.00 10.61 27.91", "O 1.49 2.07 27.94", "O 0.00 -2.87 28.33", "Mg 1.49 5.65 28.36", "O 1.49 9.32 28.66", "Mg 0.00 0.79 28.68", "Mg 1.49 -4.10 29.10", "O 0.00 4.42 29.13", "O 1.49 -0.53 29.35", "Mg 0.00 8.02 29.37", "O 0.00 11.66 29.96", "Mg 1.49 3.08 30.03", "Mg 0.00 -1.76 30.21", "O 1.49 6.78 30.25", "Mg 1.49 10.36 30.41", "O 0.00 1.79 30.48", "O 1.49 -3.12 30.87", "Mg 0.00 5.35 30.92", "Mg 1.49 0.52 31.13", "O 0.00 9.14 31.14", "Mg 0.00 -4.03 31.74", "O 1.49 4.39 31.77", "Mg 1.49 8.03 31.80", "O 0.00 -0.61 31.81"]}, "run_times": ["search for the boundary's low forms, on the learned potential NEP89 (in LAMMPS) and the learned potential PET-MAD, 2 runs: 665 to 1,642 s each on 16 vCPUs (Intel Xeon).", "r²SCAN relaxation of the bulk, in our DFT code (2 atoms): 5 s on 16 vCPUs (AMD EPYC).", "r²SCAN relaxation of one form of the boundary, with single points of it and of the perfect crystal, in our DFT code, 3 runs (162 to 174 atoms): 97 to 247 s each on 16 vCPUs (AMD EPYC, Intel Xeon).", "r²SCAN single points of the bicrystal and the perfect crystal, in our DFT code (166 atoms): 289 s on 16 vCPUs (AMD EPYC).", "search for the weakest cut, on the learned potential PET-MAD, 2 runs (166 to 332 atoms): 163 to 276 s each on 16 vCPUs (Intel Xeon).", "r²SCAN relaxation and single point of the cleaved cell, in our DFT code (166 atoms): 884 s on 32 vCPUs (Intel Xeon).", "r²SCAN relaxation and single point of the cleaved cell, in our DFT code, 4 runs (78 to 332 atoms): 29 to 35 s each on one H100.", "search for the weakest cut, by annealing on broken bonds and then on the learned potential PET-MAD, 2 runs (166 to 332 atoms): 350 to 1,923 s each on 16 vCPUs (AMD EPYC).", "HSE06 relaxation of the bulk, in our DFT code (2 atoms): 25 s on 16 vCPUs (AMD EPYC).", "HSE06 single points of the bicrystal and the perfect crystal, in our DFT code (166 atoms): 75 s on one H100.", "HSE06 single point of the cleaved cell, in our DFT code (332 atoms): 123 s on one H100.", "HSE06 single point of the bicrystal, on the k-points of its wider cleaved cell, in our DFT code (166 atoms): 68 s on one H100.", "PBEsol relaxation of the bulk, in our DFT code (2 atoms): 5 s on 16 vCPUs (AMD EPYC).", "PBEsol single points of the bicrystal and the perfect crystal, in our DFT code (166 atoms): 13 s on one H100.", "PBEsol single point of the cleaved cell, in our DFT code (332 atoms): 19 s on one H100.", "r²SCAN single points of the bicrystal and the perfect crystal, in our DFT code, 2 runs (162 to 174 atoms): 14 to 23 s each on one H100.", "search for the perfect crystal's weakest flat cut, on the learned potential PET-MAD (78 atoms): 24 s on 8 vCPUs (Intel Xeon)."]}